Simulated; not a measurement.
{"material": "amorphous Sr₀.₈Al₀.₂O₁.₁ on Si₃Ge", "family": "amorphous insulators on silicon, germanium and other cubic channels", "design": {"channel": "Si3Ge", "host": "Sr", "guest": "Al", "share": 0.2, "nitrogen": 0}, "what": "one cell of amorphous Sr₀.₈Al₀.₂O₁.₁", "formula": "Al10Sr40O55", "method": "Quenched from the melt with the learned potential PET-MAD, which also gave the vibrations, and relaxed with its cell in r²SCAN (our DFT code). The gap with vibrations is from one snapshot, so its difference from the gap at rest is noisy. A gap is at Γ. It passes over one filled level for every 20 anions, and up to as many empty ones that are spread over fewer than ten atoms. Our DFT code is version 0.2.0, and VASP is version 6.6.1, in our patched build r10. PET-MAD gives forces in two ways, as the gradient of its energy and by a quicker direct prediction, which needn't agree with it. This cell was quenched with the gradient, and the glasses in the method's own check against measurements with the direct forces. The optical permittivity is from r²SCAN in VASP.", "check_against_measurements": {"summary": "This method failed its check, against internal photoemission from one group on 12 channels and photoemission from seven groups on silicon. Between channels, a change in the insulator's conduction edge over the channel's valence edge was 0.68 eV off (root mean square), where 0.5 was allowed and predicting no change gives 0.70. A change of insulator was 0.69 eV off for electrons, against 0.64, and 0.87 for holes, against 0.92. Without silica, both were about twice as far off as predicting no change. Against internal photoemission, the conduction edges of insulators other than silica lay 0.5 eV too low on silicon, on average, and 0.5 eV too high on germanium. Barriers for holes were 0.7 eV too high on average, and Al₂O₃'s and HfO₂'s on silicon 0.9 to 2.3 eV too high. Nine of the alloy channels weren't compared, SiGe among them. The channel's gap, which the barrier for electrons subtracts, is unchecked, as are the density, the permittivity and the bonds.", "properties": {}}, "caveats": ["By our own rule, a cell is partly crystallised if its cations' strongest Bragg peak is over half a perfect crystal's. Glassy ones have 0.15 to 0.4 of it, and some lie between.", "The hybrid's gaps of these glasses can miss those of real films by about 2 eV either way. Silica's is 9.9 eV against a measured 8.9 (Afanas'ev and Stesmans, 2000)."], "quench_ps": 13.8, "partly_crystallised": false, "density_g_cm3": 4.159, "optical_permittivity_zz": 3.132, "gap_ev": {"r2scan": 3.161, "hse06": 4.101, "dielectric_dependent_pbe0": 5.43, "dielectric_dependent_pbe0_with_vibrations": 5.254}, "cations": {"Al": {"anions_around": 4.0, "median_bond_angstrom": 1.767}, "Sr": {"anions_around": 5.475, "median_bond_angstrom": 2.53}}, "largest_force_left_ev_angstrom": 0.03, "structure_from_learned_potential": {"lattice_angstrom": [[12.33, 0.0, 0.0], [0.0, 12.33, 0.0], [0.0, 0.0, 12.33]], "sites_fractional": [["Sr", 0.3081, 0.5242, 0.6778], ["O", 0.3972, 0.4312, 0.5129], ["Sr", 0.7401, 0.2911, 0.556], ["Sr", 0.0588, 0.6919, 0.6932], ["Al", 0.9295, 0.2639, 0.8289], ["Sr", 0.4439, 0.1245, 0.4832], ["O", 0.1025, 0.5385, 0.2791], ["Sr", 0.0119, 0.6834, 0.1683], ["Sr", 0.1318, 0.1544, 0.249], ["Sr", 0.2217, 0.3307, 0.4783], ["Sr", 0.9477, 0.4618, 0.3633], ["Sr", 0.7396, 0.1127, 0.8426], ["O", 0.8909, 0.5848, 0.7659], ["O", 0.5847, 0.7693, 0.1681], ["O", 0.7837, 0.9123, 0.8825], ["O", 0.8362, 0.2513, 0.7198], ["O", 0.0342, 0.8032, 0.3348], ["Sr", 0.7967, 0.693, 0.9295], ["O", 0.114, 0.8224, 0.8222], ["O", 0.1316, 0.0511, 0.7458], ["Sr", 0.7348, 0.7357, 0.2899], ["Sr", 0.2118, 0.9078, 0.1211], ["O", 0.8088, 0.1534, 0.4431], ["Al", 0.6574, 0.877, 0.8266], ["Al", 0.2623, 0.0991, 0.6991], ["Sr", 0.9218, 0.2112, 0.0716], ["Sr", 0.781, 0.669, 0.5998], ["O", 0.8073, 0.4722, 0.5149], ["O", 0.3067, 0.192, 0.7959], ["O", 0.275, 0.0096, 0.2827], ["O", 0.7719, 0.5267, 0.2893], ["O", 0.9023, 0.5837, 0.0464], ["Sr", 0.0146, 0.1515, 0.6297], ["O", 0.1625, 0.5574, 0.8145], ["Al", 0.1951, 0.9341, 0.8024], ["O", 0.9294, 0.2506, 0.266], ["Sr", 0.2201, 0.3682, 0.8609], ["Sr", 0.4649, 0.6306, 0.4819], ["Al", 0.709, 0.5133, 0.4177], ["Sr", 0.9672, 0.9291, 0.9506], ["O", 0.9414, 0.1319, 0.8852], ["O", 0.0488, 0.0466, 0.1035], ["Al", 0.5273, 0.3937, 0.5572], ["Al", 0.9379, 0.1966, 0.3984], ["O", 0.5205, 0.9455, 0.4811], ["Sr", 0.5309, 0.6209, 0.8033], ["O", 0.3821, 0.4794, 0.1712], ["O", 0.349, 0.7303, 0.3647], ["Sr", 0.1392, 0.1393, 0.9308], ["O", 0.408, 0.8837, 0.096], ["O", 0.1598, 0.5, 0.5558], ["O", 0.878, 0.8371, 0.1045], ["O", 0.5809, 0.463, 0.6706], ["Sr", 0.4563, 0.8856, 0.3023], ["Sr", 0.9291, 0.952, 0.2593], ["Sr", 0.4826, 0.2824, 0.7814], ["O", 0.6569, 0.7656, 0.7381], ["O", 0.6661, 0.5479, 0.9426], ["Sr", 0.4326, 0.0013, 0.9154], ["Sr", 0.3374, 0.661, 0.1832], ["Sr", 0.2034, 0.4145, 0.1746], ["O", 0.5199, 0.1689, 0.3167], ["O", 0.3176, 0.9637, 0.7241], ["O", 0.7269, 0.1378, 0.0592], ["Sr", 0.0033, 0.4974, 0.9162], ["Sr", 0.7044, 0.9341, 0.0864], ["O", 0.13, 0.3086, 0.028], ["Sr", 0.2507, 0.6986, 0.9134], ["Sr", 0.1747, 0.9586, 0.4513], ["O", 0.4344, 0.671, 0.9966], ["O", 0.5428, 0.2546, 0.5905], ["Sr", 0.985, 0.4522, 0.6245], ["O", 0.7297, 0.9702, 0.2773], ["Al", 0.9719, 0.7813, 0.4642], ["Al", 0.5032, 0.7841, 0.0507], ["O", 0.9697, 0.6426, 0.5058], ["Sr", 0.1654, 0.6473, 0.4239], ["O", 0.1791, 0.7194, 0.0854], ["Sr", 0.7163, 0.9736, 0.4688], ["O", 0.4068, 0.6863, 0.6612], ["O", 0.9967, 0.2957, 0.4872], ["O", 0.2355, 0.9688, 0.9354], ["Sr", 0.7028, 0.1719, 0.2637], ["O", 0.2495, 0.1378, 0.5638], ["O", 0.0286, 0.0845, 0.4021], ["Sr", 0.3919, 0.139, 0.1871], ["O", 0.6099, 0.3279, 0.131], ["O", 0.072, 0.8328, 0.5536], ["O", 0.5894, 0.9913, 0.7745], ["O", 0.6346, 0.2789, 0.8975], ["Sr", 0.7627, 0.4635, 0.0972], ["O", 0.8769, 0.3486, 0.9313], ["O", 0.2774, 0.2786, 0.294], ["Al", 0.613, 0.2257, 0.0291], ["O", 0.0496, 0.3085, 0.7665], ["O", 0.4917, 0.1502, 0.0206], ["Sr", 0.4745, 0.3657, 0.2948], ["O", 0.8359, 0.8241, 0.4619], ["O", 0.3972, 0.4461, 0.8463], ["O", 0.6069, 0.4143, 0.436], ["Sr", 0.493, 0.4724, 0.0153], ["O", 0.5787, 0.8438, 0.9443], ["Sr", 0.7345, 0.4278, 0.8068], ["Sr", 0.478, 0.869, 0.6505], ["O", 0.6545, 0.6428, 0.4462]]}, "structure_after_r2scan": {"lattice_angstrom": [[12.448, 0.097, -0.014], [0.097, 12.309, 0.079], [-0.014, 0.079, 12.128]], "sites_fractional": [["Sr", 0.3121, 0.5221, 0.6841], ["O", 0.3975, 0.4306, 0.5138], ["Sr", 0.7402, 0.2921, 0.5518], ["Sr", 0.0632, 0.6892, 0.6946], ["Al", 0.9286, 0.2632, 0.8286], ["Sr", 0.4439, 0.1288, 0.4871], ["O", 0.099, 0.531, 0.2853], ["Sr", 0.0159, 0.6814, 0.1708], ["Sr", 0.1329, 0.1602, 0.2402], ["Sr", 0.2205, 0.3322, 0.4791], ["Sr", 0.9415, 0.4539, 0.3555], ["Sr", 0.738, 0.1154, 0.8394], ["O", 0.8929, 0.5852, 0.7671], ["O", 0.5823, 0.7706, 0.1673], ["O", 0.7825, 0.9134, 0.8777], ["O", 0.8376, 0.2547, 0.7171], ["O", 0.0438, 0.8043, 0.335], ["Sr", 0.7988, 0.6934, 0.9338], ["O", 0.1134, 0.8198, 0.8264], ["O", 0.1288, 0.0489, 0.7424], ["Sr", 0.736, 0.7366, 0.2847], ["Sr", 0.2109, 0.9049, 0.1237], ["O", 0.8116, 0.1473, 0.4472], ["Al", 0.6573, 0.8811, 0.8204], ["Al", 0.2581, 0.0969, 0.6974], ["Sr", 0.9146, 0.2024, 0.0725], ["Sr", 0.7864, 0.6726, 0.5976], ["O", 0.8077, 0.4743, 0.5153], ["O", 0.3029, 0.1866, 0.7969], ["O", 0.2765, 0.0148, 0.2759], ["O", 0.7684, 0.5282, 0.2874], ["O", 0.9052, 0.5796, 0.0513], ["Sr", 0.0059, 0.1448, 0.6269], ["O", 0.1653, 0.5533, 0.8246], ["Al", 0.1925, 0.931, 0.8018], ["O", 0.9152, 0.2558, 0.2643], ["Sr", 0.2215, 0.3624, 0.8691], ["Sr", 0.4685, 0.6334, 0.4877], ["Al", 0.7077, 0.5173, 0.4186], ["Sr", 0.9649, 0.9267, 0.9486], ["O", 0.9383, 0.1288, 0.8828], ["O", 0.042, 0.041, 0.1047], ["Al", 0.5273, 0.3966, 0.5613], ["Al", 0.9357, 0.1948, 0.3953], ["O", 0.5188, 0.9484, 0.4793], ["Sr", 0.5358, 0.6294, 0.8043], ["O", 0.3874, 0.4823, 0.1729], ["O", 0.3498, 0.7355, 0.3693], ["Sr", 0.1334, 0.136, 0.9297], ["O", 0.4073, 0.8835, 0.0893], ["O", 0.1613, 0.5004, 0.5646], ["O", 0.8739, 0.8314, 0.1053], ["O", 0.5773, 0.4735, 0.6704], ["Sr", 0.455, 0.8927, 0.3004], ["Sr", 0.9272, 0.9494, 0.2633], ["Sr", 0.48, 0.2711, 0.7896], ["O", 0.656, 0.7722, 0.7286], ["O", 0.6703, 0.5495, 0.9432], ["Sr", 0.4272, 0.0019, 0.9129], ["Sr", 0.3529, 0.6658, 0.1856], ["Sr", 0.2089, 0.4231, 0.1729], ["O", 0.5169, 0.1676, 0.3154], ["O", 0.3141, 0.9605, 0.7236], ["O", 0.7239, 0.135, 0.0571], ["Sr", 0.0012, 0.4948, 0.9146], ["Sr", 0.7026, 0.9333, 0.0837], ["O", 0.1409, 0.2922, 0.0448], ["Sr", 0.2538, 0.6971, 0.9156], ["Sr", 0.1773, 0.9582, 0.449], ["O", 0.4394, 0.6713, 0.9929], ["O", 0.5465, 0.2576, 0.5953], ["Sr", 0.9849, 0.4514, 0.6222], ["O", 0.7272, 0.971, 0.275], ["Al", 0.9772, 0.7846, 0.4647], ["Al", 0.5046, 0.7855, 0.046], ["O", 0.9737, 0.6464, 0.5091], ["Sr", 0.167, 0.6436, 0.4239], ["O", 0.1871, 0.7119, 0.094], ["Sr", 0.714, 0.9711, 0.4689], ["O", 0.4032, 0.6887, 0.6679], ["O", 0.9937, 0.2932, 0.4848], ["O", 0.2317, 0.9676, 0.9361], ["Sr", 0.6986, 0.1705, 0.2641], ["O", 0.2508, 0.1371, 0.5596], ["O", 0.0289, 0.0848, 0.3938], ["Sr", 0.3887, 0.1486, 0.1813], ["O", 0.6086, 0.3254, 0.132], ["O", 0.0697, 0.8394, 0.5584], ["O", 0.5875, 0.9978, 0.7712], ["O", 0.6383, 0.284, 0.8958], ["Sr", 0.7656, 0.4575, 0.0975], ["O", 0.8773, 0.3463, 0.9335], ["O", 0.2787, 0.2828, 0.2939], ["Al", 0.6126, 0.2265, 0.0268], ["O", 0.05, 0.3069, 0.7728], ["O", 0.4908, 0.1563, 0.0101], ["Sr", 0.4742, 0.3663, 0.3004], ["O", 0.8421, 0.8278, 0.453], ["O", 0.3956, 0.4361, 0.8512], ["O", 0.6069, 0.4192, 0.4383], ["Sr", 0.4978, 0.4716, 0.0149], ["O", 0.5804, 0.8423, 0.9383], ["Sr", 0.7331, 0.4299, 0.8028], ["Sr", 0.4745, 0.8706, 0.6497], ["O", 0.6558, 0.6482, 0.4464]]}, "run_times": ["r²SCAN and HSE06 on the channel's crystal in our DFT code (8 atoms): 120 s on 16 vCPUs (Intel Xeon).", "melt and quench of the insulator on the channel with PET-MAD, 10 runs (230 atoms): 908 to 1,190 s each on 16 vCPUs (AMD EPYC, Intel Xeon).", "r²SCAN relaxation of the stack in our DFT code, 10 runs (230 atoms): 244 to 304 s each on 16 vCPUs (AMD EPYC, Intel Xeon).", "melt, quench and vibrations of the glass with PET-MAD, on its energy's gradient, 6 runs (105 atoms): 1,636 to 2,085 s each on 4 vCPUs (Intel Xeon).", "r²SCAN relaxation of the glass in our DFT code, 6 runs (105 atoms): 107 to 632 s each on 16 vCPUs (AMD EPYC, Intel Xeon).", "levels of the glass in our DFT code, once with HSE06 and twice with dielectric-dependent PBE0, 6 runs (105 atoms): 233 to 702 s each on 16 vCPUs (AMD EPYC, Intel Xeon)."]}